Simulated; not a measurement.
{"formula": "Co3C", "space_group": "Pnma", "property": "surface energy and work function", "of": {"face": "(0 1 0)", "termination": "Co, with CoC at 1.20 Å beneath it as cut"}, "method": {"name": "r²SCAN on a slab", "program": "dft", "known_error": "In our r²SCAN tests on four faces of Fe and Ni, work functions were 0.25 to 1.0 eV too low, and Fe's mean surface energy matched measurement; other magnets' are untested."}, "notes": ["The slab was started in the crystal's magnetic order, and no other was tried at the face.", "The surface stress is rough: in our test on one face of a metal, it went from 0.8 to 1.9 N/m with the mesh and the thickness.", "The moments are sizes, for each element's outermost atoms, however deep those lie. Each is within a sphere whose radius is about 0.4 of its atom's shortest bond, so a change in that bond at the face changes the value by that alone.", "The cut breaks 64.5 Co–Co (2.49 to 2.53 Å) and 18.4 Co–C (2.36 Å) bonds per nm², for the two new faces together.", "The slab is bare and stoichiometric. A learned potential (PET-OMat) chose its cut and starting positions, from which r²SCAN relaxed it. A reconstruction may have been missed, and no other thickness was tried.", "The remaining notes are on the crystal's structure and ground state.", "r²SCAN puts the magnetic metals Cr, Fe and Co too low in energy beside many of their compounds, so one that has been made can seem unstable, most of all where that element is among its competing phases.", "r²SCAN can give a metal moments that are too large, or that the real one lacks, and can choose the wrong order."], "caution": "The crystal's structure or ground state is in some doubt; see the notes after the results.", "structure": {"cell": {"a": 4.898, "b": 6.645, "c": 4.432}, "sites": [["Co", "4c", 0.0361, 0.25, 0.1594], ["Co", "8d", 0.1822, 0.0695, 0.6657], ["C", "4c", 0.3795, 0.25, 0.9444]], "relaxed_in": "r²SCAN", "starting_structure": "a calculated one from the Materials Project", "slab": {"atoms": 32, "thickness_A": 13.3, "surface_cell": {"a": 4.43, "b": 4.9, "gamma": 90.0}}}, "values": {"surface_energy_J_per_m2": 2.41, "work_function_eV": 4.27, "tensile_surface_stress_averaged_over_directions_N_per_m": 1.2, "outer_atoms_move_out_from_slab_middle_A": {"Co": -0.06}, "moment_within_spheres_of_topmost_atoms_μB": {"Co": 1.58}, "their_moment_within_spheres_in_the_crystal_μB": {"Co": 1.38}}, "ground_state": {"method": "r²SCAN", "program": "dft", "energy_above_hull_meV_per_atom": 234, "magnetic_order": "ferromagnetic"}, "notes_on_the_results": {"notes": ["The remaining notes are on the crystal's structure and ground state.", "Learned potentials relaxed some other structures of this formula and put them higher, and DFT didn't calculate them, so one may still be lower."]}, "run_times": {"this_property": ["The learned potential PET-OMat, first guess at the structure, which DFT may not use (16 atoms): 11 s on 4 vCPUs (Intel Xeon).", "The learned potential PET-OMat, screening and relaxations of candidate slabs, 3 runs (at most 96 atoms): from 62 s (1 face) to 5.6 min (13 faces) on 16 vCPUs (AMD EPYC), summing to 8.6 min.", "r²SCAN relaxation in a fixed cell (96 atoms, 24 k-points, spin-polarised, cell with vacuum, 6 steps): 4.0 min on 16 vCPUs (Intel Xeon 6975P-C).", "r²SCAN single point (96 atoms, 48 k-points, spin-polarised, cell with vacuum): 13 s on one H100 GPU.", "r²SCAN single point, 2 runs (16 atoms, spin-polarised): 4.4 min (1,560 k-points) and 13 min (1,584 k-points) on 4 vCPUs.", "r²SCAN relaxation in a fixed cell, 3 runs (spin-polarised, cell with vacuum): from 40 s (32 atoms, 72 k-points, 5 steps) to 2.5 min (48 atoms, 54 k-points, 6 steps) on 16 vCPUs (AMD EPYC), summing to 5.1 min.", "r²SCAN single point, 4 runs (spin-polarised): from 44 s (16 atoms, 1,638 k-points) to 2.9 min (48 atoms, 117 k-points, cell with vacuum) on 16 vCPUs (AMD EPYC), summing to 7.7 min.", "Together these used 7.9 vCPU-hours and 13 s of an H100.", "These runs were for 4 cuts of its faces together."]}}